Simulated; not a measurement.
{"series": "CH3CHCH2*, on the clean faces of conductors", "what_changes": "the face", "about": "These values are gathered from the members' own records, and the series may have further members that aren't given here. A pair of members is compared in the methods that have both. The methods disagree on it if two put it in opposite orders, each by more than any stated margin, and it's otherwise too close to tell if one is within that margin. Signs are counted likewise. A percentage is null where the mean size is within the margin. Agreement between methods doesn't show that they're right.", "quantities": [{"quantity": "the energy of CH3CHCH2(g) → CH3CHCH2*, in eV", "methods_and_checks": ["Plane-wave PAW DFT. rev-vdW-DF2 made the structures and vibrations, from starts that learned potentials proposed, and r²SCAN+rVV10, optB88-vdW and RPBE are single points on those structures. optB88-vdW is close kin to rev-vdW-DF2, so their agreement shows little, and RPBE has no dispersion, so it binds large fragments too weakly. A star marks what is adsorbed. Each fragment is alone in its cell on a clean face, where a film that grows is crowded and rough. Energies are electronic, with no zero-point energy unless they say so. Against 9 binding energies of H, O and small molecules on Ru, Rh and Ir, derived from measurements, the mean absolute error was 0.33 eV (29% of the mean size) in rev-vdW-DF2, 0.49 (43%) in r²SCAN+rVV10, 0.33 (29%) in optB88-vdW and 0.29 (25%) in RPBE. In rev-vdW-DF2, all of them were too strong. RPBE's error is mostly that of NH₃ and two alkanes, which it binds too weakly or not at all. In rev-vdW-DF2, 7 differences between them of over 0.2 eV (0.61 on average) were 25% off, and 100% had the right sign. So rev-vdW-DF2 missed our pass mark (0.2 eV and 25%, with differences under 50% off and 85% right in sign). Trends between faces are barely tested. No measured case had a halogen, a precursor or a large ligand, or was on Mo or a compound."], "members": [{"member": "Al₃Sc(111)", "rev-vdW-DF2": -0.87, "r²SCAN+rVV10": -1.0, "optB88-vdW": -0.86, "RPBE": 0.01}, {"member": "Al₃Ti(110)", "rev-vdW-DF2": -0.41, "r²SCAN+rVV10": -0.43, "optB88-vdW": -0.45, "RPBE": 0.38}, {"member": "C49-TiSi₂(021)", "rev-vdW-DF2": -1.12, "r²SCAN+rVV10": -1.32, "optB88-vdW": -1.09, "RPBE": -0.3}, {"member": "C54-TiSi₂(111)", "rev-vdW-DF2": -0.76, "r²SCAN+rVV10": -0.85, "optB88-vdW": -0.74, "RPBE": 0.1}, {"member": "C54-TiSi₂(131)", "rev-vdW-DF2": -1.3, "r²SCAN+rVV10": -1.44, "optB88-vdW": -1.27, "RPBE": -0.44}, {"member": "Co(0001)", "rev-vdW-DF2": -1.15, "r²SCAN+rVV10": -1.34, "optB88-vdW": -1.06, "RPBE": -0.07}, {"member": "CoAl(110)", "rev-vdW-DF2": -1.39, "r²SCAN+rVV10": -1.67, "optB88-vdW": -1.25, "RPBE": -0.44}, {"member": "CoSi(100)", "rev-vdW-DF2": -1.32, "r²SCAN+rVV10": -1.47, "optB88-vdW": -1.29, "RPBE": -0.49}, {"member": "CoSi₂(110)", "rev-vdW-DF2": -1.36, "r²SCAN+rVV10": -1.53, "optB88-vdW": -1.45, "RPBE": -0.61}, {"member": "CoSi₂(111)", "rev-vdW-DF2": -0.65, "r²SCAN+rVV10": -0.95, "optB88-vdW": -0.53, "RPBE": 0.2}, {"member": "CsCl-type RuSi(110)", "rev-vdW-DF2": -0.93, "r²SCAN+rVV10": -1.03, "optB88-vdW": -0.89, "RPBE": -0.05}, {"member": "Cu(111)", "rev-vdW-DF2": -0.44, "r²SCAN+rVV10": -0.67, "optB88-vdW": -0.47, "RPBE": 0.37}, {"member": "D0₂₃-ZrAl₃(110)", "rev-vdW-DF2": -0.94, "r²SCAN+rVV10": -0.96, "optB88-vdW": -1.0, "RPBE": -0.33}, {"member": "HfN(100)", "rev-vdW-DF2": -0.93, "r²SCAN+rVV10": -1.41, "optB88-vdW": -1.12, "RPBE": -0.23}, {"member": "Ir(100)", "rev-vdW-DF2": -1.69, "r²SCAN+rVV10": -1.95, "optB88-vdW": -1.65, "RPBE": -0.69}, {"member": "Ir(111)", "rev-vdW-DF2": -1.36, "r²SCAN+rVV10": -1.6, "optB88-vdW": -1.34, "RPBE": -0.36}, {"member": "Ir(211)", "rev-vdW-DF2": -2.0, "r²SCAN+rVV10": -2.28, "optB88-vdW": -1.96, "RPBE": -1.1}, {"member": "IrSi(011)", "rev-vdW-DF2": -1.16, "r²SCAN+rVV10": -1.44, "optB88-vdW": -1.09, "RPBE": -0.24}, {"member": "MnP-type RhSi(011)", "rev-vdW-DF2": -0.96, "r²SCAN+rVV10": -1.1, "optB88-vdW": -1.02, "RPBE": -0.26}, {"member": "Mo(110)", "rev-vdW-DF2": -1.74, "r²SCAN+rVV10": -1.98, "optB88-vdW": -1.62, "RPBE": -0.72}, {"member": "Mo(111)", "rev-vdW-DF2": -1.52, "r²SCAN+rVV10": -1.77, "optB88-vdW": -1.46, "RPBE": -0.54}, {"member": "Mo(321)", "rev-vdW-DF2": -1.77, "r²SCAN+rVV10": -2.04, "optB88-vdW": -1.67, "RPBE": -0.85}, {"member": "Mo₃Si(110)", "rev-vdW-DF2": -0.76, "r²SCAN+rVV10": -0.82, "optB88-vdW": -0.73, "RPBE": 0.07}, {"member": "Mo₅Si₃(110)", "rev-vdW-DF2": -1.4, "r²SCAN+rVV10": -1.55, "optB88-vdW": -1.39, "RPBE": -0.69}, {"member": "NbSi₂(10-12)", "rev-vdW-DF2": -1.08, "r²SCAN+rVV10": -1.27, "optB88-vdW": -1.05, "RPBE": -0.23}, {"member": "Ni(111)", "rev-vdW-DF2": -1.11, "r²SCAN+rVV10": -1.31, "optB88-vdW": -1.04, "RPBE": -0.05}, {"member": "NiAl(100)", "rev-vdW-DF2": -1.7, "r²SCAN+rVV10": -1.8, "optB88-vdW": -1.77, "RPBE": -1.0}, {"member": "NiAl(110)", "rev-vdW-DF2": -0.42, "r²SCAN+rVV10": -0.55, "optB88-vdW": -0.38, "RPBE": 0.35}, {"member": "NiSi₂(111)", "rev-vdW-DF2": -1.07, "r²SCAN+rVV10": -1.23, "optB88-vdW": -1.1, "RPBE": -0.33}, {"member": "Ni₂Al₃(10-11)", "rev-vdW-DF2": -1.57, "r²SCAN+rVV10": -1.66, "optB88-vdW": -1.63, "RPBE": -0.94}, {"member": "Pt(111)", "rev-vdW-DF2": -1.5, "r²SCAN+rVV10": -1.8, "optB88-vdW": -1.48, "RPBE": -0.51}, {"member": "PtSi(011)", "rev-vdW-DF2": -1.72, "r²SCAN+rVV10": -2.05, "optB88-vdW": -1.71, "RPBE": -1.1}, {"member": "Rh(100)", "rev-vdW-DF2": -1.43, "r²SCAN+rVV10": -1.71, "optB88-vdW": -1.41, "RPBE": -0.4}, {"member": "Rh(111)", "rev-vdW-DF2": -1.27, "r²SCAN+rVV10": -1.54, "optB88-vdW": -1.26, "RPBE": -0.29}, {"member": "Rh(211)", "rev-vdW-DF2": -1.68, "r²SCAN+rVV10": -1.95, "optB88-vdW": -1.64, "RPBE": -0.77}, {"member": "RhAl(110)", "rev-vdW-DF2": -1.03, "r²SCAN+rVV10": -1.19, "optB88-vdW": -0.98, "RPBE": -0.2}, {"member": "Ru(0001)", "rev-vdW-DF2": -1.45, "r²SCAN+rVV10": -1.74, "optB88-vdW": -1.32, "RPBE": -0.36}, {"member": "Ru(10-11)", "rev-vdW-DF2": -1.63, "r²SCAN+rVV10": -1.91, "optB88-vdW": -1.52, "RPBE": -0.57}, {"member": "Ru(10-15)", "rev-vdW-DF2": -1.81, "r²SCAN+rVV10": -2.09, "optB88-vdW": -1.75, "RPBE": -0.93}, {"member": "RuAl(100)", "rev-vdW-DF2": -0.86, "r²SCAN+rVV10": -0.72, "optB88-vdW": -0.96, "RPBE": -0.24}, {"member": "RuAl(110)", "rev-vdW-DF2": -1.37, "r²SCAN+rVV10": -1.55, "optB88-vdW": -1.27, "RPBE": -0.47}, {"member": "ScSi(010)", "rev-vdW-DF2": -0.81, "r²SCAN+rVV10": -0.9, "optB88-vdW": -0.87, "RPBE": -0.03}, {"member": "TaSi₂(10-12)", "rev-vdW-DF2": -1.02, "r²SCAN+rVV10": -1.23, "optB88-vdW": -0.99, "RPBE": -0.15}, {"member": "TiN(100)", "rev-vdW-DF2": -0.53, "r²SCAN+rVV10": -0.65, "optB88-vdW": -0.62, "RPBE": 0.24}, {"member": "Ti₅Si₃(0001)", "note": "It has no spin in r²SCAN+rVV10, which would make the slab a stronger magnet. Its energy includes rev-vdW-DF2's change with spin less the clean slab's, of -0.03 eV. It had the program's warning on its electronic state: unconfirmed state.", "rev-vdW-DF2": -1.87, "r²SCAN+rVV10": -2.01, "optB88-vdW": -1.81, "RPBE": -0.86}, {"member": "W(110)", "rev-vdW-DF2": -1.83, "r²SCAN+rVV10": -2.19, "optB88-vdW": -1.68, "RPBE": -0.84}, {"member": "hexagonal MoSi₂(10-11)", "rev-vdW-DF2": -1.4, "r²SCAN+rVV10": -1.63, "optB88-vdW": -1.37, "RPBE": -0.7}, {"member": "tetragonal MoSi₂(110)", "rev-vdW-DF2": -1.23, "r²SCAN+rVV10": -1.41, "optB88-vdW": -1.15, "RPBE": -0.16}, {"member": "tetragonal MoSi₂(112)", "rev-vdW-DF2": -1.26, "r²SCAN+rVV10": -1.45, "optB88-vdW": -1.26, "RPBE": -0.51}, {"member": "tetragonal WSi₂(112)", "rev-vdW-DF2": -1.34, "r²SCAN+rVV10": -1.54, "optB88-vdW": -1.33, "RPBE": -0.58}, {"member": "β-Mo₂N(001)", "rev-vdW-DF2": -1.52, "r²SCAN+rVV10": -1.72, "optB88-vdW": -1.4, "RPBE": -0.19}, {"member": "γ-TiAl(110)", "rev-vdW-DF2": -0.41, "r²SCAN+rVV10": -0.45, "optB88-vdW": -0.45, "RPBE": 0.08}, {"member": "δ-Ni₂Si(100)", "rev-vdW-DF2": -1.38, "r²SCAN+rVV10": -1.55, "optB88-vdW": -1.37, "RPBE": -0.62}, {"member": "ε-TaN(10-11)", "rev-vdW-DF2": -2.08, "r²SCAN+rVV10": -2.39, "optB88-vdW": -2.04, "RPBE": -0.95}, {"member": "η₂-CuAl(001)", "rev-vdW-DF2": -1.27, "r²SCAN+rVV10": -1.25, "optB88-vdW": -1.39, "RPBE": -0.57}, {"member": "θ-CuAl₂(001)", "rev-vdW-DF2": -1.09, "r²SCAN+rVV10": -1.31, "optB88-vdW": -1.15, "RPBE": -0.45}, {"member": "θ-CuAl₂(101)", "rev-vdW-DF2": -0.41, "r²SCAN+rVV10": -0.49, "optB88-vdW": -0.47, "RPBE": 0.34}], "agreement": {"margin": 0.05, "all methods but RPBE": {"on_each_member's_sign": {"agree": 57, "disagree": 0}, "on_each_pair's_order": {"agree": 1346, "disagree": 63, "too_close_to_tell": 187}}, "all methods": {"on_each_member's_sign": {"agree": 44, "disagree": 9, "too_close_to_tell": 4}, "on_each_pair's_order": {"agree": 1233, "disagree": 174, "too_close_to_tell": 189}}, "r²SCAN+rVV10 against rev-vdW-DF2": {"on_each_member's_sign": {"agree": 57, "disagree": 0}, "on_each_pair's_order": {"agree": 1419, "disagree": 23, "too_close_to_tell": 154}, "mean_difference": -0.189, "mean_absolute_difference_as_percent_of_the_mean_size": 15.8, "mean_absolute_difference_in_changes_between_members_as_percent_of_their_mean_size": 23.5}, "optB88-vdW against rev-vdW-DF2": {"on_each_member's_sign": {"agree": 57, "disagree": 0}, "on_each_pair's_order": {"agree": 1395, "disagree": 17, "too_close_to_tell": 184}, "mean_difference": 0.0186, "mean_absolute_difference_as_percent_of_the_mean_size": 4.8, "mean_absolute_difference_in_changes_between_members_as_percent_of_their_mean_size": 16.2}, "RPBE against rev-vdW-DF2": {"on_each_member's_sign": {"agree": 44, "disagree": 9, "too_close_to_tell": 4}, "on_each_pair's_order": {"agree": 1292, "disagree": 110, "too_close_to_tell": 194}, "mean_difference": 0.856, "mean_absolute_difference_as_percent_of_the_mean_size": 69.6, "mean_absolute_difference_in_changes_between_members_as_percent_of_their_mean_size": 36.5}}}]}